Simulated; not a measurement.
{"formula": "La2NiIr3Al4", "space_group": "P-4m2", "property": "relaxed structure and formation energy", "method": {"name": "r²SCAN", "program": "dft", "known_error": "On alloys and other crystals with few anions or none in our tests, it missed measured formation enthalpies by 0.05 eV per atom and volumes by 1.5% on average. Its competing phases and elements may have used any of our builds. Put on one zero, their energies agreed within 0.13 meV per atom in nine of ten, but about one magnetic run in fifty ended in another state."}, "notes": ["A learned potential took the relaxation's first steps, and DFT finished it. No distortion of lower symmetry was looked for, except any that an order of spins or orbitals brings, so the crystal may be unstable against one.", "The values with spin–orbit coupling rest on a further run, with no atom moved. All the others leave it out.", "The hull is built from a list of measured and predicted phases of these elements, in the same method. Most of those were relaxed by a learned potential and then loosely by DFT, which in a few left the potential's cell as it was.", "In our tests the cohesive energies of 22 transition metals missed by 0.4 eV per atom on average, and a compound carries its elements' errors in proportion.", "The states at the Fermi level are averaged over about 0.1 eV.", "A label such as Ir1 counts that element's sites, in the structure's order.", "The formation energy is relative to double hcp La, ferromagnetic fcc Ni, fcc Ir and fcc Al.", "Our list of phases has no other structure of this formula, so none was compared."], "values": {"formation_energy_eV_per_atom": -0.851, "energy_above_hull_meV_per_atom": 34, "cohesive_energy_eV_per_atom": 5.68, "band_gap_eV": 0.0, "states_at_fermi_level_per_eV_per_atom": 0.57, "unenhanced_sommerfeld_coefficient_mJ_per_K2_per_mol_of_atoms": 1.35, "density_g_per_cm3": 9.12, "volume_Å3_per_atom": 18.59, "magnetic_order": "none", "formation_energy_with_spin_orbit_eV_per_atom": -0.842, "band_gap_with_spin_orbit_eV": 0.0, "states_at_fermi_level_with_spin_orbit_per_eV_per_atom": 0.59, "dimensions_of_bonding": 3, "is_polar": false, "nearest_neighbours_Å": {"Ir–Al": 2.44, "Ni–Al": 2.44, "La–Ir": 3.24}, "neighbours": {"La": "6 Ir (4 at 3.24 and 2 at 3.31 Å), 8 Al (4 at 3.26 and 4 at 3.41 Å) and 2 Ni at 3.31 Å", "Ni": "4 Al at 2.44 Å, 4 Ir at 2.98 Å and 4 La at 3.31 Å [distorted cuboctahedron]", "Ir1": "4 Al at 2.44 Å, 4 Ni at 2.98 Å and 4 La at 3.31 Å", "Ir2": "5 Al (4 at 2.54 and 1 at 2.58 Å) and 4 La at 3.24 Å", "Al1 and Al2": "4 Ir at 2.54 Å, 4 Al at 2.98 Å and 4 La at 3.41 Å [distorted cuboctahedron]", "Al3": "2 Ni at 2.44 Å, 3 Ir (2 at 2.44 and 1 at 2.58 Å) and 4 La at 3.26 Å"}, "lowest_mixture_of_other_formulas": [{"formula": "LaIr2Al2", "space_group": "P4/nmm", "share_of_atoms": 0.5, "formation_energy_eV_per_atom": -0.966, "structure_is_from": "OQMD"}, {"formula": "LaIrAl", "space_group": "Pnma", "share_of_atoms": 0.3, "formation_energy_eV_per_atom": -0.888, "structure_is_by_analogy": true}, {"formula": "NiAl", "space_group": "Pm-3m", "share_of_atoms": 0.2, "formation_energy_eV_per_atom": -0.676, "structure_is_from": "the Materials Project"}], "energy_above_that_mixture_meV_per_atom": 34}, "structure": {"cell": {"a": 4.221, "c": 10.437}, "sites": [["La", "2g", 0, 0.5, 0.2438], ["Ni", "1a", 0, 0, 0], ["Ir", "1b", 0.5, 0.5, 0], ["Ir", "2g", 0, 0.5, 0.6358], ["Al", "1c", 0.5, 0.5, 0.5], ["Al", "1d", 0, 0, 0.5], ["Al", "2g", 0, 0.5, 0.8829]], "relaxed_in": "r²SCAN", "before_relaxation": {"source": "a calculated one from the Alexandria database", "space_group": "P-4m2", "cell": {"a": 4.246, "c": 10.46}, "sites": [["La", "2g", 0, 0.5, 0.2436], ["Ni", "1a", 0, 0, 0], ["Ir", "1b", 0.5, 0.5, 0], ["Ir", "2g", 0, 0.5, 0.636], ["Al", "1c", 0.5, 0.5, 0.5], ["Al", "1d", 0, 0, 0.5], ["Al", "2g", 0, 0.5, 0.8818]]}}, "notes_on_the_results": {"notes": ["Weak moments appear on a coarse mesh of k-points, but not on the finest."]}, "run_times": {"relaxation_and_ground_state": ["The learned potential PET-OMat, first guess at the structure, which DFT may not use (10 atoms): 9 s on 4 vCPUs (AMD EPYC).", "r²SCAN single point, 8 runs (10 atoms): from 11 s (196 k-points, light settings) to 32 s (64 k-points, spin-polarised) on 4 vCPUs (AMD EPYC), summing to 2.8 min.", "r²SCAN single point, 5 runs (spin-polarised): from 19 s (10 atoms, 486 k-points) to 25 s (20 atoms, 128 k-points, light settings) on 16 vCPUs (AMD EPYC), summing to 1.8 min.", "r²SCAN relaxation (10 atoms, 196 k-points, spin-polarised, 6 steps): 24 s on 16 vCPUs (AMD EPYC).", "r²SCAN single point with band energies (10 atoms, 256 k-points, bands at 126 k-points): 14 s on 16 vCPUs (AMD EPYC).", "r²SCAN single point with density of states (10 atoms, 147 k-points, 1,176-point k-mesh for the density of states): 19 s on 4 vCPUs (AMD EPYC).", "r²SCAN+SOC single point with density of states (10 atoms, 147 k-points, 1,176-point k-mesh for the density of states): 36 s on 16 vCPUs (AMD EPYC).", "Together these used 61 vCPU-minutes."]}}